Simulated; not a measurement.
{"formula": "Ca2Cu3Al9", "space_group": "C2/c", "property": "Bader charges", "method": {"name": "r²SCAN, with Bader's analysis of the density", "program": "our DFT code", "known_error": "In our tests on over 100 crystals, our DFT code's and VASP's mean charges of an element differed by 0.01 e in the median, and by about 0.3 e at most, in perchlorates, where our DFT code's match a calculation with all the electrons."}, "notes": ["Sites are numbered by element in the order of the structure's list, and are given only where an element's atoms differ by 0.05 e or more.", "A Bader charge is not an oxidation state: in a salt it's usually smaller, and in an alloy it also counts how the atoms share the space.", "Our own script averages the atoms' charges, and gives any maximum of the density on a bond between two like atoms of a non-metal or metalloid to those atoms.", "Electrons between the atoms, as in an electride, count as an atom's unless the density has a maximum there."], "values": {"mean_charges_e": {"Ca": 1.23, "Cu": -1.83, "Al": 0.34}, "charges_of_unlike_sites_e": {"Cu1": -1.79, "Cu2": -1.85, "Al1": 0.24, "Al2": 0.41, "Al3": 0.43, "Al4": 0.17, "Al5": 0.39}, "mean_basin_volumes_Å3": {"Ca": 13.4, "Cu": 22.2, "Al": 15.8}}, "structure": {"cell": {"a": 13.197, "b": 7.523, "c": 10.507, "beta": 115.28}, "sites": [["Ca", "8f", 0.1702, 0.0825, 0.2495], ["Cu", "4c", 0.25, 0.25, 0], ["Cu", "8f", 0.0868, 0.2408, 0.502], ["Al", "4e", 0, 0.3703, 0.25], ["Al", "8f", 0.0591, 0.084, 0.9262], ["Al", "8f", 0.0978, 0.4146, 0.0448], ["Al", "8f", 0.1012, 0.3192, 0.7464], ["Al", "8f", 0.2242, 0.4173, 0.4298]], "relaxed_in": "r²SCAN", "starting_structure": "a calculated one from the Alexandria database"}, "ground_state": {"method": "r²SCAN", "program": "our DFT code", "energy_above_hull_meV_per_atom": 90, "magnetic_order": "none"}, "run_times": {"this_property": ["Our DFT code, r²SCAN single point with Bader charges (28 atoms, 200 k-points): 56 s on 16 vCPUs (Intel Xeon)."]}}